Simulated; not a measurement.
{"formula": "ZnCO3", "space_group": "Pnma", "property": "spin–orbit splittings at the band edges", "method": {"name": "r²SCAN with spin–orbit coupling", "program": "dft", "known_error": "In our tests on 11 semiconductors with no atom heavier than tellurium, r²SCAN's split-off energies were typically 5% under the measured ones (in Carrier and Wei, arXiv:cond-mat/0403409), while its gaps are usually too narrow, and its spin splittings have had only one test against measurement (Sakano et al., arXiv:1205.3005)."}, "notes": ["The bands, and so the gap, were made self-consistent with spin–orbit coupling, with no atom moved.", "The crystal has an inversion, which with time reversal keeps every level twofold, so no band's spins are split.", "Coordinates of k are in the reciprocal axes of the conventional cell.", "The remaining notes are on the crystal's structure and ground state.", "The gap in r²SCAN is typically 20 to 30% too narrow, by our tests."], "values": {"r²SCAN_gap_without_the_coupling_eV": 4.5, "r²SCAN_gap_with_the_coupling_eV": 4.5, "valence_top_at": "near k = (0.29, 0, 0.46)", "conduction_bottom_at": "near k = (0, 0, 0.4)", "valence_spin_splitting_meV": 0, "valence_spin_splitting_coefficient_α_eV_Å": 0, "conduction_spin_splitting_meV": 0, "conduction_spin_splitting_coefficient_α_eV_Å": 0}, "structure": {"cell": {"a": 5.877, "b": 7.531, "c": 4.361}, "sites": [["Zn", "4a", 0, 0, 0], ["C", "4c", 0.1334, 0.25, 0.4988], ["O", "4c", 0.0482, 0.25, 0.2294], ["O", "8d", 0.1818, 0.1021, 0.6326]], "relaxed_in": "r²SCAN", "starting_structure": "a calculated one from the Alexandria database"}, "ground_state": {"method": "r²SCAN", "program": "dft", "energy_above_hull_meV_per_atom": 49, "magnetic_order": "none"}, "notes_on_the_results": {"notes": ["Without the coupling, neither edge is a threefold level that lies clear of the other bands, so no split-off energy is given.", "The remaining notes are on the crystal's structure and ground state.", "The crystal lies 49 meV per atom above another structure of this formula, a measured one (COD 9000099) in space group R-3c."]}, "run_times": {"this_property": ["r²SCAN+SOC single point with band energies (20 atoms, 48 k-points, with a search for the band edges over many further k-points): 7 s on 16 vCPUs (AMD EPYC)."]}}